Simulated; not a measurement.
{"formula": "KZnAs", "space_group": "P-6m2", "property": "lattice thermal conductivity", "of": {"temperature_K": 300}, "method": {"name": "the phonons' Boltzmann equation with three-phonon, four-phonon and isotope scattering, and wave-like tunnelling between branches, on forces from r²SCAN+rVV10", "program": "The DFT code, phono3py 4.13 and FourPhonon 1.3, with our own scripts for the force constants", "known_error": "In our test of r²SCAN near 300 K on 44 crystals that are bonded in three dimensions, it lay typically 13% above single crystals' measured values and 50% above polycrystals', and one in ten was off by a factor of 2."}, "notes": ["The crystal is taken as perfectly ordered, and any mixing of its elements on one kind of site, as in a solid solution, would usually lower the conductivity, and greatly if their masses differ widely.", "The conductivity is a mean over directions, for the perfect lattice as it is at 0 K, whether or not that survives to this temperature.", "The force constants were fitted to the forces in 96 randomly displaced supercells, with Born charges found by perturbation theory with r²SCAN.", "The strongest bonds set the cubic forces' share, which says little of a loosely held atom.", "The carriers' medians are weighted by the heat that each mode carries, and that of the free path needn't be the product of the other two. These medians follow whichever modes still carry the heat, so more scattering can raise them.", "The carriers' speed along a direction is only its part that way, and the figures that name no direction are of the mean.", "Branches are counted from the lowest at each wavevector.", "The phonons' mesh has 6,137 wavevectors, and a listed mode's share of the heat is that of all its equivalent wavevectors together. The modes nearest Γ also stand for the longer waves that the mesh misses, so their shares, and those of the lowest frequencies, depend on the mesh.", "Tunnelling between branches is in the conductivity, and is left out of the shares of the heat and of the medians.", "The grains' walls are taken to scatter every phonon. The values by axis within one grain include tunnelling.", "Wavevectors q are in the reciprocal axes of the conventional cell.", "The remaining notes are on the crystal's structure and ground state.", "A real form can lie above another if it is made at high pressure or temperature. DFT can also misrank two forms, as r²SCAN puts rutile above anatase, and hcp Co above bcc."], "caution": "The crystal's structure or ground state is in some doubt; see the notes after the results.", "structure": {"cell": {"a": 4.185, "c": 5.116}, "sites": [["K", "1a", 0, 0, 0], ["Zn", "1d", "1/3", "2/3", 0.5], ["As", "1f", "2/3", "1/3", 0.5]], "relaxed_in": "r²SCAN+rVV10", "starting_structure": "a calculated one from the Materials Project"}, "values": {"conductivity_W_per_m_K": 4.3, "conductivity_by_axis_W_per_m_K": {"a": 5.7, "b": 5.7, "c": 1.6}, "isotopically_pure_conductivity_W_per_m_K": 4.4, "conductivity_in_100_nm_grains_W_per_m_K": 3.1, "conductivity_by_axis_within_one_100_nm_grain_W_per_m_K": {"a": 4.1, "b": 4.1, "c": 1.1}, "frequency_below_which_heat_is_carried_in_100_nm_grains_cm-1": {"50%": 76, "90%": 158}, "percent_of_heat_by_the_lowest_three_branches_in_100_nm_grains": 77, "lattice_thermal_diffusivity_mm2_per_s": 2.8, "isochoric_heat_capacity_MJ_per_m3_K": 1.53, "heat_carriers": {"median_free_path_nm": 25, "median_speed_km_per_s": 2.7, "median_lifetime_ps": 9.0, "percent_of_heat_capacity_that_carries_half_the_heat": 1.8}, "heat_carriers_along_the_best_direction": {"median_speed_km_per_s": 2.2, "median_lifetime_ps": 8.9, "percent_of_heat_capacity_that_carries_half_the_heat": 1.2}, "heat_carriers_along_the_worst_direction": {"median_speed_km_per_s": 1.6, "median_lifetime_ps": 9.5, "percent_of_heat_capacity_that_carries_half_the_heat": 0.65}, "frequency_below_which_heat_is_carried_cm-1": {"50%": 67, "90%": 139}, "percent_of_heat_by_frequency_cm-1": {"0 to 20": 8, "20 to 40": 17, "40 to 60": 18, "60 to 80": 22, "80 to 100": 18, "100 to 120": 5, "120 to 140": 3, "140 to 160": 3, "160 to 180": 2, "over 180": 5}, "percent_of_heat_by_branch": {"1": 10, "2": 34, "3": 38, "4": 2, "5": 2, "6": 3, "7 to 9": 10}, "modes_that_carry_the_most_heat": [{"branch": 3, "at": "q = (1/19, 0, 0)", "equivalent_wavevectors": 6, "frequency_cm-1": 26, "speed_km_per_s": 5.4, "lifetime_ps": 61, "percent_of_heat": 4.2}, {"branch": 2, "at": "q = (1/19, 0, 0)", "equivalent_wavevectors": 6, "frequency_cm-1": 15, "speed_km_per_s": 3.1, "lifetime_ps": 140, "percent_of_heat": 3.1}, {"branch": 3, "at": "q = (1/19, 0, 1/17)", "equivalent_wavevectors": 12, "frequency_cm-1": 28, "speed_km_per_s": 5.1, "lifetime_ps": 27, "percent_of_heat": 2.6}, {"branch": 3, "at": "q = (2/19, 1/19, 1/17)", "equivalent_wavevectors": 24, "frequency_cm-1": 67, "speed_km_per_s": 4.8, "lifetime_ps": 14, "percent_of_heat": 1.8}, {"branch": 3, "at": "q = (1/19, 1/19, 1/17)", "equivalent_wavevectors": 12, "frequency_cm-1": 45, "speed_km_per_s": 5.0, "lifetime_ps": 20, "percent_of_heat": 1.6}, {"branch": 3, "at": "q = (2/19, 0, 1/17)", "equivalent_wavevectors": 12, "frequency_cm-1": 52, "speed_km_per_s": 5.1, "lifetime_ps": 20, "percent_of_heat": 1.5}, {"branch": 2, "at": "q = (1/19, 0, 1/17)", "equivalent_wavevectors": 12, "frequency_cm-1": 17, "speed_km_per_s": 2.9, "lifetime_ps": 46, "percent_of_heat": 1.5}, {"branch": 1, "at": "q = (1/19, 0, 1/17)", "equivalent_wavevectors": 12, "frequency_cm-1": 16, "speed_km_per_s": 2.7, "lifetime_ps": 46, "percent_of_heat": 1.3}], "heat_capacity_weighted_anharmonic_linewidth_percent_of_frequency": 1.9, "cubic_forces_at_classical_thermal_displacements_percent_of_harmonic": 22, "four_phonon_percent_of_heat_carrying_phonons_scattering": 14, "tunnelling_percent_of_conductivity": 1}, "ground_state": {"method": "r²SCAN+rVV10", "program": "dft", "energy_above_hull_meV_per_atom": 10, "magnetic_order": "none"}, "notes_on_the_results": {"notes": ["The conductivity would be 19% higher without four-phonon scattering, and 2% lower in the relaxation-time approximation.", "Our own correction for the longest sound waves, which phono3py's mesh samples poorly, gives 7% of the conductivity.", "By the fitted force constants, the lowest optical mode at Γ is 101 cm⁻¹, moving the atoms mostly perpendicular to c, with 78% of its kinetic energy on K, 11% on Zn and 11% on As; and the lowest mode of the waves that double the cell, at A, is 46 cm⁻¹, moving the atoms mostly perpendicular to c, with 53% of its kinetic energy on As and 47% on Zn. A mode can be low because its atoms are heavy, so these shares needn't show which atom is held most loosely.", "A separate calculation of its harmonic spectrum, by frozen waves, found no imaginary mode at its own wavevectors.", "The remaining notes are on the crystal's structure and ground state.", "The crystal lies 10 meV per atom above another structure of this formula, a measured one (COD 7221178) in space group P6_3/mmc.", "At its size, the gap in r²SCAN+rVV10 is typically 20 to 40% too narrow, by our tests, and can be under half the real one."]}, "run_times": {"this_property": ["Drawing of randomly displaced supercells: 1 s on 4 vCPUs (AMD EPYC).", "r²SCAN+rVV10 single point, 48 runs: from 5 s (30 atoms, 2×2×2 k-mesh) to 23 s (30 atoms, 36 k-points) on 16 vCPUs (AMD EPYC), summing to 7.7 min.", "r²SCAN+rVV10 single point, 52 runs: from 9 s (18 atoms, 12 k-points) to 22 s (24 atoms, 12 k-points) on 4 vCPUs (AMD EPYC), summing to 13 min.", "r²SCAN DFPT permittivity and Born charges with their ground state (3 atoms, 384 k-points, 800-point k-mesh for the density and further k-points of its own for the field's response): 52 s on 4 vCPUs (AMD EPYC).", "phono3py and FourPhonon, phonon Boltzmann transport with three-phonon scattering and randomly sampled four-phonon processes, after a fit of force constants to given forces (3 atoms, 6,137 three-phonon q-points): 4.5 min on 16 vCPUs (AMD EPYC).", "Together these used 4.2 vCPU-hours."]}}